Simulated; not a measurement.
{"formula": "Rb2CuVS4", "space_group": "Fddd", "property": "the band gap in LAK, TASK, mTASK or HLE17, semilocal stand-ins for a hybrid", "method": {"name": "a meta-GGA made for gaps, starting from the crystal as relaxed in r²SCAN+rVV10", "program": "VASP 6.6.1", "settings": {"functional": "TASK"}, "run_in": "TASK", "in_general": "Each meta-GGA is self-consistent on the ground state's structure and magnetic order, without spin–orbit coupling. In our tests against measured gaps, mean errors for s–p semiconductors and wide-gap insulators were: TASK +0.1 and −0.5 eV, mTASK +0.4 and +0.5, LAK −0.2 and −2.4, HLE17 −0.3 and −1.7, and r²SCAN −0.6 and −2.5. All were low for oxides with empty d shells, and TASK averaged −0.7 in oxides and fluorides. VASP gives the levels, and our own scripts find the band edges. Any check in GPAW calls Libxc through a wrapper of our own for LAK and HLE17, and makes some of its PAW files afresh."}, "structure": {"origin_choice": 2, "cell": {"a": 5.405, "b": 13.221, "c": 23.186}, "sites": [["Rb", "16g", 0.125, 0.125, 0.4462], ["Cu", "8a", 0.125, 0.125, 0.125], ["V", "8b", 0.125, 0.125, 0.625], ["S", "32h", 0.1073, 0.2801, 0.9286]], "relaxed_in": "r²SCAN+rVV10", "starting_structure": "a measured one from the Crystallography Open Database"}, "values": {"band_gap_in_TASK_in_eV": 1.66, "excess_of_the_least_direct_gap_over_the_band_gap_in_TASK_in_eV": 0.22}, "notes_on_the_results": {"notes": ["Band gap in TASK, by VASP, on the structure that r²SCAN+rVV10 gave: 1.66 eV, indirect, from a point near k = (0.5, 0, 0.17) to the zone-boundary point k = (0, 0, 1). The least direct gap is 1.88 eV, at a point near k = (0.47, 0, 0). Here k is in the reciprocal axes of the conventional cell.", "Band gap in r²SCAN+rVV10 itself, by our DFT code in the ground state: 1.45 eV, indirect, from a point near k = (0.51, 0, 0.26) to a point near k = (0, 0, 0.5)."]}, "run_times": {"this_calculation": ["VASP, TASK ground state and band-edge search (16 atoms, 20 k-points): 16 min on 16 vCPUs (AMD EPYC)."]}}